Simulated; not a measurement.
{"formula": "Ca3SiO", "space_group": "Imma", "property": "spin–orbit splittings at the band edges", "method": {"name": "r²SCAN with spin–orbit coupling", "program": "dft", "known_error": "In our tests on 11 semiconductors with no atom heavier than tellurium, r²SCAN's split-off energies were typically 5% under the measured ones (in Carrier and Wei, arXiv:cond-mat/0403409), while its gaps are usually too narrow, and its spin splittings have had only one test against measurement (Sakano et al., arXiv:1205.3005)."}, "notes": ["The bands, and so the gap, were made self-consistent with spin–orbit coupling, with no atom moved.", "The crystal has an inversion, which with time reversal keeps every level twofold, so no band's spins are split.", "The remaining notes are on the crystal's structure and ground state.", "A measured crystal that otherwise matches it is reported with a distortion to a lower symmetry, which the calculated one lacks."], "caution": "The crystal's structure or ground state is in some doubt; see the notes after the results.", "structure": {"cell": {"a": 6.637, "b": 9.388, "c": 6.66}, "sites": [["Ca", "4e", 0, 0.25, 0.0368], ["Ca", "8g", 0.25, 0.5185, 0.25], ["Si", "4e", 0, 0.25, 0.5011], ["O", "4a", 0, 0, 0]], "relaxed_in": "r²SCAN", "starting_structure": "a calculated one from the Materials Project"}, "values": {"r²SCAN_gap_without_the_coupling_eV": 0.3, "r²SCAN_gap_with_the_coupling_eV": 0.3, "valence_top_at": "Γ", "conduction_bottom_at": "Γ", "valence_spin_splitting_meV": 0, "valence_spin_splitting_coefficient_α_eV_Å": 0, "conduction_spin_splitting_meV": 0, "conduction_spin_splitting_coefficient_α_eV_Å": 0}, "measured": ["Measured: band gap 0.87 eV (powder, diffuse reflectance)."], "ground_state": {"method": "r²SCAN", "program": "dft", "energy_above_hull_meV_per_atom": 0, "magnetic_order": "none"}, "notes_on_the_results": {"notes": ["Without the coupling, the valence edge at Γ has three levels within 36 meV. With it, the second pair of levels there lies 14 meV lower than the first, and the third 49 meV lower. The closest fit to one threefold level has a split-off energy of 29 meV. That doesn't count as a value, since unrelated levels can fit so small an energy by chance.", "Without the coupling, the conduction edge isn't a threefold level that lies clear of the other bands, so it gets no split-off energy.", "The remaining notes are on the crystal's structure and ground state.", "In r²SCAN, a gap as narrow as this crystal's is often half the real one, or less."]}, "run_times": {"this_property": ["r²SCAN+SOC single point with band energies (10 atoms, 4×4×4 k-mesh, with a search for the band edges): 31 s on 16 vCPUs (AMD EPYC)."]}}